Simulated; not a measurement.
{"formula": "Co5PdS8", "space_group": "F-43m", "property": "relaxed structure and formation energy", "method": {"name": "r²SCAN", "program": "dft", "known_error": "On magnetic metals in our tests, it missed measured formation enthalpies by 0.08 eV per atom and volumes by 2% on average. Its competing phases and elements may have used any of our builds. Put on one zero, their energies agreed within 0.13 meV per atom in nine of ten, but about one magnetic run in fifty ended in another state."}, "notes": ["A learned potential took the relaxation's first steps, and DFT finished it. No distortion of lower symmetry was looked for, except any that an order of spins or orbitals brings, so the crystal may be unstable against one.", "The hull is built from a list of measured and predicted phases of these elements, in the same method. Most of those were relaxed by a learned potential and then loosely by DFT, which in a few left the potential's cell as it was.", "In our tests the cohesive energies of 22 transition metals missed by 0.4 eV per atom on average, and a compound carries its elements' errors in proportion.", "The states at the Fermi level are averaged over about 0.1 eV.", "A label such as Co1 counts that element's sites, in the structure's order.", "Our list of phases has no other structure of this formula, so none was compared.", "Without a U, r²SCAN can turn an insulating sulfide or selenide with moments into a metal, as r²SCAN did GaV₄S₈ in our tests, though most such metals had no gap in HSE06 either.", "r²SCAN can give a metal moments that are too large, or that the real one lacks, and can choose the wrong order."], "values": {"formation_energy_eV_per_atom": -0.494, "energy_above_hull_meV_per_atom": 27, "cohesive_energy_eV_per_atom": 4.16, "band_gap_eV": 0.0, "states_at_fermi_level_per_eV_per_atom": 0.35, "unenhanced_sommerfeld_coefficient_mJ_per_K2_per_mol_of_atoms": 0.82, "density_g_per_cm3": 5.12, "volume_Å3_per_atom": 15.24, "magnetic_order": "ferromagnetic", "kind_of_order_is_decided_in_this_method": true, "net_moment_μB_per_formula_unit": 1.04, "dimensions_of_bonding": 3, "is_polar": false, "nearest_neighbours_Å": {"Co–S": 2.23, "Pd–S": 2.31}, "neighbours": {"Co1": "4 S at 2.23 Å [CoS₄ tetrahedron]", "Co2": "6 S (3 at 2.23 and 3 at 2.28 Å) [CoS₆ octahedron, angles 82 to 97°]", "Pd": "4 S at 2.31 Å [PdS₄ tetrahedron]", "S1": "3 Co at 2.23 Å and 1 Pd at 2.31 Å", "S2": "4 Co (1 at 2.23 and 3 at 2.28 Å)"}, "shortest_distances_of_other_pairs_Å": {"Co–Co": 3.34, "Co–Pd": 3.93}, "lowest_mixture_of_other_formulas": [{"formula": "Co3S4", "space_group": "Fd-3m", "share_of_atoms": 0.75, "formation_energy_eV_per_atom": -0.541, "structure_is_from": "the Materials Project"}, {"formula": "PdS", "space_group": "P4_2/m", "share_of_atoms": 0.143, "formation_energy_eV_per_atom": -0.467, "structure_is_from": "the Materials Project"}, {"formula": "CoS2", "space_group": "Pa-3", "share_of_atoms": 0.107, "formation_energy_eV_per_atom": -0.46, "structure_is_from": "the Materials Project"}], "energy_above_that_mixture_meV_per_atom": 27}, "structure": {"cell": {"a": 9.485}, "sites": [["Co", "4a", 0, 0, 0], ["Co", "16e", 0.6246, 0.6246, 0.6246], ["Pd", "4c", 0.25, 0.25, 0.25], ["S", "16e", 0.3906, 0.3906, 0.3906], ["S", "16e", 0.8641, 0.8641, 0.8641]], "relaxed_in": "r²SCAN", "before_relaxation": {"source": "a calculated one from the Alexandria database", "space_group": "F-43m", "cell": {"a": 9.438}, "sites": [["Co", "4a", 0, 0, 0], ["Co", "16e", 0.6261, 0.6261, 0.6261], ["Pd", "4c", 0.25, 0.25, 0.25], ["S", "16e", 0.3907, 0.3907, 0.3907], ["S", "16e", 0.8678, 0.8678, 0.8678]]}}, "notes_on_the_results": {"notes": ["Through its 4 S, Co1 shares corners with 12 Co (Co–S–Co 121°). Through its 6 S, Co2 shares edges with 6 Co, and corners with 3 Co (Co–S–Co 121°) and 3 Pd. Through its 4 S, Pd shares corners with 12 Co.", "The formation energy is relative to ferromagnetic fcc Co (lower in r²SCAN than its usual form), fcc Pd (ferromagnetic in r²SCAN, unlike the real metal; the moments lower that metal by about 10 meV per Pd atom) and orthorhombic S₈.", "The relaxed crystal is itself among the listed phases, one built by analogy with a form of NiCo₅S₈."]}, "run_times": {"relaxation_and_ground_state": ["The learned potential PET-OMat, first guess at the structure, which DFT may not use (14 atoms): 10 s on 4 vCPUs (AMD EPYC).", "r²SCAN single point, 17 runs (14 atoms): from 10 s (6×6×6 k-mesh, light settings) to 37 s (5×5×5 k-mesh, spin-polarised, light settings) on 4 vCPUs (AMD EPYC), summing to 5.5 min.", "r²SCAN single point, 13 runs (spin-polarised): from 13 s (14 atoms, 6×6×6 k-mesh, light settings) to 1.7 min (56 atoms, 128 k-points) on 16 vCPUs (AMD EPYC), summing to 7.4 min.", "r²SCAN relaxation, 2 runs (spin-polarised): 15 s (14 atoms, 6×6×6 k-mesh, 5 steps) and 2.5 min (56 atoms, 128 k-points, 4 steps) on 16 vCPUs (AMD EPYC).", "r²SCAN single point, 2 runs (14 atoms, spin-polarised, light settings): 39 s (5×5×5 k-mesh) and 42 s (128 k-points) on 4 vCPUs (AMD EPYC).", "r²SCAN single point with band energies, 2 runs (14 atoms, 8×8×8 k-mesh, spin-polarised): 16 s (bands at 45 k-points) and 17 s (bands at 8 k-points) on 16 vCPUs (AMD EPYC).", "Together these used 3.3 vCPU-hours."]}}